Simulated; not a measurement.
{"formula": "SmGdO2Cl2", "space_group": "P4mm", "property": "refractive index and optical absorption", "method": {"name": "r²SCAN by independent particles, moved to HSE06's gap, without excitons, local fields, phonons or spin–orbit coupling", "program": "our DFT code", "known_error": "We have no test on magnets or with 4f electrons held in the core, and in our tests on 54 other crystals with direct gaps over 1.2 eV, it missed the refractive index measured below the gap by 3% on average."}, "notes": ["In a magnet one shift for all transitions is crude, and those within an ion's own shell, which colour many such crystals, are missing. The 4f electrons of Sm are held in the core, so every transition from or to them is missing, and the real crystal can absorb light below these onsets. r²SCAN misplaces the f levels of Gd, so the transitions from or to them are unreliable.", "Spin–orbit coupling, which is left out, may lower the onsets.", "The onsets share the error of HSE06's gap. In our tests on 19 crystals other than halides to which it gave over 6 eV, HSE06 missed the measured gap, mostly an edge of absorption, by 0.65 eV on average, and was usually too narrow.", "The remaining notes are on the crystal's structure and ground state.", "Sm is calculated as trivalent, with its 4f electrons held in the core, so their moment and levels are left out. Its PAW file is pslibrary's, regenerated with an added f projector that was set by agreement with VASP.", "Sm's empty 4f level may really lie below the conduction band, and narrow the gap.", "The gap in r²SCAN is usually too narrow, unless a real 4f level lies inside it.", "r²SCAN can choose the wrong magnetic order, or give one to a crystal that really has none."], "structure": {"cell": {"a": 3.961, "c": 6.749}, "sites": [["Sm", "1a", 0, 0, 0], ["Gd", "1b", 0.5, 0.5, 0.342], ["O", "2c", 0.5, 0, 0.1746], ["Cl", "1a", 0, 0, 0.5441], ["Cl", "1b", 0.5, 0.5, 0.8028]], "relaxed_in": "r²SCAN", "starting_structure": "a calculated one from the Open Quantum Materials Database"}, "values": {"refractive_index_at_long_wavelengths": 1.96, "electronic_permittivity": 3.85, "refractive_index_at_589_nm": 1.99, "refractive_index_at_589_nm_by_polarisation": {"across c": 2.0, "along c": 1.96}, "birefringence_at_long_wavelengths": 0.039, "birefringence_at_589_nm": 0.04, "abbe_number": 49, "onset_of_direct_absorption_at_1_per_μm_eV": 6.24, "onset_above_band_gap_eV": 0.03, "onset_of_direct_absorption_at_10_per_μm_eV": 6.36, "direct_absorption_at_589_nm_per_μm": 0, "efficiency_of_an_ideal_solar_cell_0.5_μm_thick_by_direct_absorption_percent": 0.0}, "ground_state": {"method": "r²SCAN", "program": "our DFT code", "energy_above_hull_meV_per_atom": 0, "magnetic_order_without_the_4f_moments_of_Sm": "antiferromagnetic"}, "notes_on_the_results": {"notes": ["Every transition is moved up by 1.46 eV, which makes the least direct gap 6.21 eV, as in HSE06. That is also its band gap.", "The transition across r²SCAN's least direct gap is weak: its Kane energy 2|p|²/m is 0.05 eV, as a mean over polarisations (0.08 across c and 0.00 along c). Several states lie at each end, and the Kane energy is summed over those at one end. The first transition at that point whose mean Kane energy is 1 eV or more lies 1.89 eV higher.", "The polarisations' onsets lie close together: their spread, from where one reaches 1 per μm to where all do, is 0.03 eV.", "Up to 13 eV, the mean ε₂, smoothed by 0.1 eV, has peaks of 0.92 at 6.7 eV and 8.1 at 9.7 eV."]}, "run_times": {"this_property": ["Our DFT code, HSE06 single point with band energies (12 atoms, 32 k-points, bands at 3 k-points, spin-polarised): 68 s on 16 vCPUs (AMD EPYC).", "Our DFT code, r²SCAN single point with independent-particle optics (12 atoms, 192 k-points, 48-point k-mesh for the optics, 132 bands, k·p interpolation between the k-points, spin-polarised): 3.5 min on 4 vCPUs (Intel Xeon).", "Our DFT code, r²SCAN single point with independent-particle optics (12 atoms, 192 k-points, 1 k-point for the optics, 60 empty bands, spin-polarised): 2.4 min on 4 vCPUs (Intel Xeon).", "Together these used 42 vCPU-minutes."]}}